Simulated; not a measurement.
{"material": "Y₀.₅Bi₀.₅Ga₀.₅Lu₀.₅O₃/AgTaO₃ on AgTaO₃(001)", "family": "junctions of perovskite oxides", "design": {"substrate": "AgTaO3", "face": "001", "first": "Y0.5Bi0.5Ga0.5Lu0.5O3", "second": "AgTaO3"}, "junction": "Y₀.₅Bi₀.₅Ga₀.₅Lu₀.₅O₃/AgTaO₃ on AgTaO₃(001)", "structure": "perovskite", "substrate": "AgTaO₃", "face": "(001)", "method": {"program": "dft", "version": "0.2.0 for most permittivities and relaxations of superlattices", "settings": "PAW at 520 eV. Each layer is relaxed in r²SCAN as a strained bulk crystal. Its band edges are those of a dielectric-dependent hybrid, which is PBE0 with its share of exact exchange set once to the inverse of the layer's electronic permittivity in r²SCAN. r²SCAN adds the shifts from a finer k-mesh and from spin–orbit coupling. The potentials at the atoms of an r²SCAN superlattice line up the two layers, whose middles are held while the interfaces relax, and the barriers are the mean of its two interfaces'."}, "check_against_measurements": {"summary": "The barrier for holes was compared with five measured junctions (Schafranek et al., 2011; Treske et al., 2015; Baniecki et al., 2017; Kim et al., 2019; Hoffmann et al., 2026), which are too few for a verdict. Two of the five are photoemission values that their authors think 0.3 and 0.4 eV too small, and two more junctions were left out since laboratories disagree. Its mean error was 0.58 eV in a value, more than the measured values' mean size of 0.34 eV, and 0.43 eV in a change between two junctions, which beats predicting no change (0.73 eV) only through one of the five. Two barriers calculated as 1.1 eV were measured as 0.16 and 0.30 eV, and one calculated as −0.54 eV as 0.15 eV. HSE06, which hadn't been chosen beforehand, did better on the same five, with 0.37 eV in a value and 0.16 eV in a change. The barrier for electrons did worse than predicting no change, with a mean error of 1.2 eV on six junctions, whose values were derived from valence offsets and gaps, or from tunnelling fits that their authors call underestimates (Kim et al., 2017 and 2019; Cho et al., 2021). Alloys and the gaps are unchecked.", "properties": {"barrier for holes": {"bar": "missed, with too few cases, an error in a change of 0.43 eV, against a bar of 0.35 and 0.73 for predicting no change, and an error in a value of 0.58 eV, against a bar of 0.17", "least_change_taken_as_resolved": "0.75 eV"}}, "failed": {"barrier for electrons": "an error in a change of 0.83 eV, against a bar of 0.13 and 0.27 for predicting no change"}}, "warnings": "An alloy is one small ordered cell, the interfaces are undoped, and the atoms don't vibrate. Whether a layer could be grown, or would relax its strain, separate or take another structure, is untested. Each bulk layer keeps a centre of inversion, so a ferroelectric is calculated unpolarised. The superlattice's free planes can polarise. In five junctions with a titanate, barring their moves in the plane changed the r²SCAN line-up by up to 0.05 eV. Relaxed in the DFT code's r²SCAN, eleven alloys' lattice constants lay from 0.1% below to 0.8% above the interpolated ones, so an alloy's strains can be out by that much. Two B cations in equal amounts are in rock-salt order, whose gap may be far from a random alloy's. The layers share an AO plane at one interface and a BO₂ plane at the other, and the barriers are the mean of the two. Those planes leave no charge even where the cations' valences differ, so any electron gas is left out.", "definitions": "The barrier for electrons is the second layer's conduction edge less the first's, and that for holes is the first's valence edge less the second's. Of the four methods, the last is the result, and the only one that the check against measurements speaks of. The substrate only sets the lattice in the plane. Strain is positive under tension, against a lattice that in an alloy is interpolated linearly between calculated ones.", "barriers_from_the_first_layer_into_the_second_eV": {"r²SCAN": {"electrons": -1.813, "holes": 0.408}, "HSE06": {"electrons": -1.717, "holes": 0.703}, "dielectric-dependent hybrid": {"electrons": -1.801, "holes": 0.454}, "that hybrid with spin–orbit coupling": {"electrons": -1.223, "holes": 0.375}}, "calculated_alignment": "staggered (type II)", "layers": [{"material": "Y₀.₅Bi₀.₅Ga₀.₅Lu₀.₅O₃", "is_an_ordered_model_of_an_alloy": true, "strains_along_the_cell_vectors_in_the_plane_percent": [-1.24, -1.24], "principal_strains_in_the_plane_percent": [-1.24, -1.24], "strain_along_the_growth_percent": 1.51, "mean_bonds_A": {"Ga–O": 2.002, "Lu–O": 2.19}, "mean_B_O_B_angles_degrees": {"in the plane": 142.3, "across the plane": 141.7}, "electronic_permittivity_r2scan": 5.0, "share_of_exact_exchange": 0.2, "orbitals_of_the_edges_r2scan": {"valence": {"O 2p": 0.803, "Lu 4f": 0.026, "Bi 6s": 0.147}, "conduction": {"O 2s": 0.088, "O 2p": 0.163, "Ga 4s": 0.007, "Ga 4p": 0.032, "Lu 6s": 0.014, "Lu 5d": 0.113, "Y 5s": 0.008, "Y 4d": 0.099, "Bi 6p": 0.469}}, "gap_eV": {"r²SCAN": 3.719, "HSE06": 4.434, "dielectric-dependent hybrid": 4.778, "that hybrid with spin–orbit coupling": 4.172}, "structure_before_relaxing_A": {"symbols": ["O", "O", "O", "O", "O", "O", "O", "O", "O", "O", "O", "O", "Ga", "Lu", "Lu", "Ga", "Y", "Bi", "Y", "Bi"], "cell": [[5.554, 0.0, 0.0], [0.0, 5.554, 0.0], [0.0, 0.0, 8.013998]], "positions": [[1.24965, 1.52735, -0.200338], [4.02665, 1.24965, 0.200338], [1.52735, 4.30435, -0.200338], [4.30435, 4.02665, 0.200338], [0.277716, 0.0, 2.0035], [2.499284, 2.777, 2.0035], [1.24965, 1.52735, 4.207337], [4.02665, 1.24965, 3.806661], [1.52735, 4.30435, 4.207337], [4.30435, 4.02665, 3.806661], [-0.277716, 0.0, 6.010499], [3.054716, 2.777, 6.010499], [0.0, 0.0, 0.0], [2.777, 2.777, 0.0], [0.0, 0.0, 4.006999], [2.777, 2.777, 4.006999], [2.777, 0.0, 2.0035], [0.0, 2.777, 2.0035], [2.777, 0.0, 6.010499], [0.0, 2.777, 6.010499]]}, "structure_after_relaxing_A": {"symbols": ["O", "O", "O", "O", "O", "O", "O", "O", "O", "O", "O", "O", "Ga", "Lu", "Lu", "Ga", "Y", "Bi", "Y", "Bi"], "cell": [[5.554, 0.0, 0.0], [0.0, 5.554, 0.0], [0.167072, 0.118532, 8.073739]], "positions": [[1.179174, 1.717704, 7.565336], [3.944213, 1.027629, 0.545108], [1.776859, 4.644903, 7.528632], [4.541897, 3.954828, 0.508404], [0.745068, 0.177209, 1.923369], [2.198752, 3.080016, 2.103685], [1.299407, 1.774859, 4.589653], [3.794377, 1.157159, 3.604172], [1.926695, 4.515373, 4.469567], [4.421665, 3.897673, 3.484086], [4.976004, -0.058676, 6.150371], [3.522319, 2.592517, 5.970054], [0.0, -0.0, 0.0], [2.777, 2.777, -0.0], [0.083536, 0.059266, 4.03687], [2.860536, 2.836266, 4.03687], [2.91047, -0.261829, 2.091697], [-0.046046, 2.57556, 1.986323], [2.810602, 0.380361, 5.982042], [0.213118, 3.096973, 6.087416]]}}, {"material": "AgTaO₃", "is_an_ordered_model_of_an_alloy": false, "strains_along_the_cell_vectors_in_the_plane_percent": [0.0, 0.0], "principal_strains_in_the_plane_percent": [0.0, 0.0], "strain_along_the_growth_percent": 0.07, "mean_bonds_A": {"Ta–O": 1.99}, "mean_B_O_B_angles_degrees": {"in the plane": 161.3, "across the plane": 162.3}, "electronic_permittivity_r2scan": 5.93, "share_of_exact_exchange": 0.169, "orbitals_of_the_edges_r2scan": {"valence": {"O 2p": 0.436, "Ag 4d": 0.559}, "conduction": {"Ta 5d": 1.0}}, "gap_eV": {"r²SCAN": 2.314, "HSE06": 3.42, "dielectric-dependent hybrid": 3.431, "that hybrid with spin–orbit coupling": 3.324}, "structure_before_relaxing_A": {"symbols": ["O", "O", "O", "O", "O", "O", "O", "O", "O", "O", "O", "O", "Ta", "Ta", "Ta", "Ta", "Ag", "Ag", "Ag", "Ag"], "cell": [[5.554, 0.0, 0.0], [0.0, 5.554, 0.0], [0.0, 0.0, 7.854]], "positions": [[1.24965, 1.52735, -0.196364], [4.02665, 1.24965, 0.196364], [1.52735, 4.30435, -0.196364], [4.30435, 4.02665, 0.196364], [0.277681, 0.0, 1.9635], [2.499319, 2.777, 1.9635], [1.52735, 1.24965, 4.123364], [4.30435, 1.52735, 3.730636], [1.24965, 4.02665, 4.123364], [4.02665, 4.30435, 3.730636], [-0.277681, 0.0, 5.8905], [3.054681, 2.777, 5.8905], [0.0, 0.0, 0.0], [2.777, 2.777, 0.0], [0.0, 0.0, 3.927], [2.777, 2.777, 3.927], [2.777, 0.0, 1.9635], [0.0, 2.777, 1.9635], [2.777, 0.0, 5.8905], [0.0, 2.777, 5.8905]]}, "structure_after_relaxing_A": {"symbols": ["O", "O", "O", "O", "O", "O", "O", "O", "O", "O", "O", "O", "Ta", "Ta", "Ta", "Ta", "Ag", "Ag", "Ag", "Ag"], "cell": [[5.554, 0.0, 0.0], [0.0, 5.554, 0.0], [0.0, 0.131086, 7.859649]], "positions": [[1.218605, 1.688135, 7.64296], [3.995605, 1.219952, 0.21669], [1.558395, 4.465135, 7.64296], [4.335395, 3.996952, 0.21669], [0.306145, 0.032772, 1.964912], [2.470855, 2.809772, 1.964912], [1.558395, 1.285495, 4.146514], [4.335395, 1.622592, 3.713135], [1.218605, 4.062495, 4.146514], [3.995605, 4.399592, 3.713135], [5.247855, 0.098315, 5.894737], [3.083145, 2.875315, 5.894737], [0.0, -0.0, 0.0], [2.777, 2.777, -0.0], [0.0, 0.065543, 3.929825], [2.777, 2.842543, 3.929825], [2.769594, 0.032772, 1.964912], [0.007406, 2.809772, 1.964912], [2.784406, 0.098315, 5.894737], [-0.007406, 2.875315, 5.894737]]}}], "superlattice": {"thicknesses_A": {"AgTaO₃": 21.6, "Y₀.₅Bi₀.₅Ga₀.₅Lu₀.₅O₃": 26.2}, "atoms_held": [1, 3, 6, 8, 11, 14, 17, 20, 23, 26, 29, 31, 34, 36, 39, 42, 45, 48, 51, 53, 56, 59, 63, 66, 70, 73, 76, 79, 82, 85, 89, 92, 95, 98, 102, 105, 108, 111, 115, 118], "structure_before_relaxing_A": {"symbols": ["O", "O", "O", "O", "O", "O", "O", "O", "O", "O", "O", "O", "O", "O", "O", "O", "O", "O", "O", "O", "O", "O", "O", "O", "O", "O", "O", "O", "O", "O", "O", "O", "O", "Ta", "Ta", "Ta", "Ta", "Ta", "Ta", "Ta", "Ta", "Ta", "Ta", "Ta", "Ag", "Ag", "Ag", "Ag", "Ag", "Ag", "Ag", "Ag", "Ag", "Ag", "Ag", "O", "O", "O", "O", "O", "O", "O", "O", "O", "O", "O", "O", "O", "O", "O", "O", "O", "O", "O", "O", "O", "O", "O", "O", "O", "O", "O", "O", "O", "O", "O", "O", "O", "O", "O", "O", "O", "O", "O", "Ga", "Ga", "Ga", "Lu", "Lu", "Lu", "Lu", "Lu", "Lu", "Lu", "Ga", "Ga", "Ga", "Y", "Y", "Y", "Bi", "Bi", "Bi", "Y", "Y", "Y", "Y", "Bi", "Bi", "Bi"], "cell": [[5.554, 0.0, 0.0], [0.0, 5.554, 0.0], [0.542984, 0.745716, 47.853686]], "positions": [[1.761589, 2.302764, 47.636997], [1.218605, 1.688135, 7.64296], [1.218605, 1.819221, 15.502609], [3.995605, 1.351038, 8.076339], [3.995605, 1.482124, 15.935988], [2.101379, 5.079764, 47.636997], [1.558395, 4.465135, 7.64296], [1.558395, 4.596221, 15.502609], [4.335395, 4.128038, 8.076339], [4.335395, 4.259124, 15.935988], [0.306145, 0.032772, 1.964912], [0.306145, 0.163858, 9.824561], [0.306145, 0.294944, 17.68421], [2.470855, 2.809772, 1.964912], [2.470855, 2.940858, 9.824561], [2.470855, 3.071944, 17.68421], [1.558395, 1.285495, 4.146514], [1.558395, 1.416581, 12.006163], [1.558395, 1.547667, 19.865812], [4.335395, 1.622592, 3.713135], [4.335395, 1.753678, 11.572784], [4.335395, 1.884764, 19.432433], [1.218605, 4.062495, 4.146514], [1.218605, 4.193581, 12.006163], [1.218605, 4.324667, 19.865812], [3.995605, 4.399592, 3.713135], [3.995605, 4.530678, 11.572784], [3.995605, 4.661764, 19.432433], [5.247855, 0.098315, 5.894737], [5.247855, 0.229401, 13.754386], [3.083145, 2.875315, 5.894737], [3.083145, 3.006401, 13.754386], [3.083145, 3.137487, 21.614035], [0.0, -0.0, -0.0], [5.554, 0.131086, 7.859649], [5.554, 0.262172, 15.719298], [2.777, 2.908086, 7.859649], [2.777, 3.039172, 15.719298], [5.554, 0.065543, 3.929825], [5.554, 0.196629, 11.789474], [5.554, 0.327715, 19.649123], [2.777, 2.842543, 3.929825], [2.777, 2.973629, 11.789474], [2.777, 3.104715, 19.649123], [2.769594, 0.032772, 1.964912], [2.769594, 0.163858, 9.824561], [2.769594, 0.294944, 17.68421], [5.561406, 2.809772, 1.964912], [5.561406, 2.940858, 9.824561], [5.561406, 3.071944, 17.68421], [2.784406, 0.098315, 5.894737], [2.784406, 0.229401, 13.754386], [5.546594, 2.875315, 5.894737], [5.546594, 3.006401, 13.754386], [5.546594, 3.137487, 21.614035], [1.05387, 1.989291, 23.124066], [1.220942, 2.107823, 31.197805], [1.388014, 2.226355, 39.271544], [3.985981, 1.417748, 24.177577], [4.153053, 1.53628, 32.251316], [4.320125, 1.654812, 40.325055], [3.944213, 1.027629, 0.545108], [1.651555, 4.91649, 23.087362], [1.818627, 5.035022, 31.161101], [1.985699, 5.153554, 39.23484], [4.583665, 4.344947, 24.140873], [4.750737, 4.463479, 32.214612], [4.917809, 4.582011, 40.288351], [4.541897, 3.954828, 0.508404], [0.786836, 0.567328, 25.555838], [0.953908, 0.68586, 33.629577], [1.12098, 0.804392, 41.703316], [2.24052, 3.470135, 25.736154], [2.407592, 3.588667, 33.809893], [2.574664, 3.707199, 41.883632], [1.341175, 2.164978, 28.222122], [1.508247, 2.28351, 36.295861], [1.675319, 2.402042, 44.3696], [3.836145, 1.547278, 27.236641], [4.003217, 1.66581, 35.31038], [4.170289, 1.784342, 43.384119], [1.968463, 4.905492, 28.102036], [2.135535, 5.024024, 36.175775], [2.302607, 5.142556, 44.249514], [4.463433, 4.287792, 27.116555], [4.630505, 4.406324, 35.190294], [4.797577, 4.524856, 43.264033], [4.8507, 5.766911, 21.709101], [5.017772, 5.885443, 29.78284], [5.184844, 6.003975, 37.856579], [5.351916, 6.122507, 45.930318], [3.564087, 2.982636, 29.602523], [3.731159, 3.101168, 37.676262], [3.898231, 3.2197, 45.750001], [5.595768, 0.390119, 23.632469], [5.76284, 0.508651, 31.706208], [5.929912, 0.627183, 39.779947], [2.818768, 3.167119, 23.632469], [2.98584, 3.285651, 31.706208], [3.152912, 3.404183, 39.779947], [2.777, 2.777, -0.0], [5.679304, 0.449385, 27.669339], [5.846376, 0.567917, 35.743078], [6.013448, 0.686449, 43.816817], [2.902304, 3.226385, 27.669339], [3.069376, 3.344917, 35.743078], [3.236448, 3.463449, 43.816817], [2.952238, 5.68229, 25.724166], [3.11931, 5.800822, 33.797905], [3.286382, 5.919354, 41.871644], [5.549722, 2.965679, 25.618792], [5.716794, 3.084211, 33.692531], [5.883866, 3.202743, 41.76627], [2.685298, 0.651948, 21.540772], [2.85237, 0.77048, 29.614511], [3.019442, 0.889012, 37.68825], [3.186514, 1.007544, 45.761989], [5.808886, 3.487092, 29.719885], [5.975958, 3.605624, 37.793624], [0.58903, 3.724156, 45.867363]]}, "structure_after_relaxing_A": {"symbols": ["O", "O", "O", "O", "O", "O", "O", "O", "O", "O", "O", "O", "O", "O", "O", "O", "O", "O", "O", "O", "O", "O", "O", "O", "O", "O", "O", "O", "O", "O", "O", "O", "O", "Ta", "Ta", "Ta", "Ta", "Ta", "Ta", "Ta", "Ta", "Ta", "Ta", "Ta", "Ag", "Ag", "Ag", "Ag", "Ag", "Ag", "Ag", "Ag", "Ag", "Ag", "Ag", "O", "O", "O", "O", "O", "O", "O", "O", "O", "O", "O", "O", "O", "O", "O", "O", "O", "O", "O", "O", "O", "O", "O", "O", "O", "O", "O", "O", "O", "O", "O", "O", "O", "O", "O", "O", "O", "O", "O", "Ga", "Ga", "Ga", "Lu", "Lu", "Lu", "Lu", "Lu", "Lu", "Lu", "Ga", "Ga", "Ga", "Y", "Y", "Y", "Bi", "Bi", "Bi", "Y", "Y", "Y", "Y", "Bi", "Bi", "Bi"], "cell": [[5.554, 0.0, 0.0], [0.0, 5.554, 0.0], [0.542984, 0.745716, 47.853686]], "positions": [[1.590496, 2.223912, 47.23765], [1.218605, 1.688135, 7.64296], [1.23216, 1.792455, 15.471974], [3.995605, 1.351038, 8.076339], [4.015291, 1.520433, 15.950995], [2.102853, 5.213709, 47.184964], [1.558395, 4.465135, 7.64296], [1.522435, 4.571026, 15.485383], [4.335395, 4.128038, 8.076339], [4.284258, 4.290834, 15.952751], [0.336607, 0.062622, 1.921887], [0.306145, 0.163858, 9.824561], [0.329694, 0.314499, 17.685078], [2.325391, 2.859318, 2.084949], [2.470855, 2.940858, 9.824561], [2.377822, 3.070729, 17.678427], [1.536421, 1.278264, 4.188881], [1.558395, 1.416581, 12.006163], [1.264348, 1.754671, 20.001292], [4.313689, 1.590541, 3.703881], [4.335395, 1.753678, 11.572784], [3.923516, 1.429262, 19.380761], [1.21951, 4.084024, 4.220981], [1.218605, 4.193581, 12.006163], [1.650666, 4.687824, 20.042564], [4.017878, 4.379841, 3.701016], [3.995605, 4.530678, 11.572784], [4.371849, 4.221224, 19.295189], [5.213929, 0.110412, 5.898259], [5.247855, 0.229401, 13.754386], [3.090441, 2.879227, 5.918329], [3.083145, 3.006401, 13.754386], [3.240177, 2.883242, 21.471629], [-0.073898, -0.042441, 0.014721], [5.554, 0.131086, 7.859649], [5.537247, 0.241849, 15.737481], [2.777, 2.908086, 7.859649], [2.750727, 3.022723, 15.698154], [5.565173, 0.017021, 3.970733], [5.554, 0.196629, 11.789474], [5.478216, 0.354875, 19.687844], [2.787433, 2.801224, 3.932812], [2.777, 2.973629, 11.789474], [2.786164, 3.178261, 19.610178], [2.740163, -0.006395, 1.98498], [2.769594, 0.163858, 9.824561], [2.730213, 0.243598, 17.625927], [5.535031, 2.71638, 2.002247], [5.561406, 2.940858, 9.824561], [5.54404, 2.973126, 17.654984], [2.776765, 0.095336, 5.907667], [2.784406, 0.229401, 13.754386], [5.537776, 2.861473, 5.91172], [5.546594, 3.006401, 13.754386], [5.573891, 3.315163, 21.834203], [1.185785, 1.885942, 23.11284], [1.220942, 2.107823, 31.197805], [1.398865, 2.219245, 39.256003], [4.023118, 1.37564, 24.018661], [4.153053, 1.53628, 32.251316], [4.337818, 1.659197, 40.314331], [3.791119, 0.853338, 0.112728], [1.779448, 4.96111, 23.257528], [1.818627, 5.035022, 31.161101], [1.983325, 5.138352, 39.212812], [4.593312, 4.400925, 24.208133], [4.750737, 4.463479, 32.214612], [4.913871, 4.586645, 40.281257], [4.694874, 3.717341, 0.129481], [0.806006, 0.563177, 25.603579], [0.953908, 0.68586, 33.629577], [1.150728, 0.786356, 41.647231], [2.263995, 3.459024, 25.735486], [2.407592, 3.588667, 33.809893], [2.599053, 3.697489, 41.861781], [1.35586, 2.162129, 28.22894], [1.508247, 2.28351, 36.295861], [1.715337, 2.364073, 44.29968], [3.84651, 1.543432, 27.195301], [4.003217, 1.66581, 35.31038], [4.220161, 1.778944, 43.35536], [1.972912, 4.888951, 28.115666], [2.135535, 5.024024, 36.175775], [2.350139, 5.151593, 44.179989], [4.492487, 4.27744, 27.125035], [4.630505, 4.406324, 35.190294], [4.841402, 4.497744, 43.245533], [4.952234, 5.690397, 21.521369], [5.017181, 5.884309, 29.788428], [5.184844, 6.003975, 37.856579], [5.41352, 6.084785, 45.841045], [3.574776, 2.972432, 29.600375], [3.731159, 3.101168, 37.676262], [3.88282, 3.23806, 45.698911], [5.710007, 0.389066, 23.742594], [5.76284, 0.508651, 31.706208], [5.937389, 0.621285, 39.754388], [2.841768, 3.157873, 23.615418], [2.98584, 3.285651, 31.706208], [3.157665, 3.39988, 39.765143], [2.74963, 2.80571, 0.022963], [5.68744, 0.459965, 27.680985], [5.846376, 0.567917, 35.743078], [6.069682, 0.66937, 43.728156], [2.918845, 3.220007, 27.667777], [3.069376, 3.344917, 35.743078], [3.241558, 3.457377, 43.773264], [2.98444, 5.673613, 25.652669], [3.11931, 5.800822, 33.797905], [3.315436, 5.907399, 41.853846], [5.584034, 3.011022, 25.622523], [5.716794, 3.084211, 33.692531], [5.893992, 3.188824, 41.730015], [2.681732, 0.643058, 21.71638], [2.852946, 0.765194, 29.615319], [3.019442, 0.889012, 37.68825], [3.212346, 1.038141, 45.705851], [5.819226, 3.491737, 29.714416], [5.975958, 3.605624, 37.793624], [0.52326, 3.706121, 45.786324]]}}, "run_times": ["r²SCAN relaxation of a strained layer in the DFT code, 4 runs (20 atoms): 20 to 167 s each on 16 vCPUs (AMD EPYC, Intel Xeon).", "r²SCAN bands and permittivity of a strained layer in the DFT code, 2 runs (20 atoms): 118 to 296 s each on 16 vCPUs (Intel Xeon).", "r²SCAN, HSE06, dielectric-dependent hybrid and spin–orbit levels of a strained layer in the DFT code, 2 runs (20 atoms): 158 to 276 s each on 16 vCPUs (AMD EPYC, Intel Xeon).", "r²SCAN relaxation of the superlattice (120 atoms): 534 s on 16 vCPUs (Intel Xeon)."]}